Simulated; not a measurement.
{"formula": "MgCdSeS", "space_group": "R3m", "property": "surface energy and band edges", "of": {"face": "(1 0 -1 4)", "terminations": ["Cd, with Se at 1.37 Å beneath it as cut", "Mg, with S at 1.37 Å beneath it as cut"]}, "method": {"name": "r²SCAN+rVV10 on a slab, with HSE06 for the band edges that are marked so", "program": "dft", "known_error": "In our tests on ten faces, ionisation energies were on average 0.4 eV off in HSE06 and 0.8 in r²SCAN, and up to 1.1 and 1.7 too low (MgO), and seven faces' affinities 0.3 and 0.4 eV off on average, and up to 0.9 and 1.2; the surface energy is untested."}, "notes": ["The cut breaks 5.8 Cd–Se (2.61 Å), 2.9 Mg–S (2.49 Å) and 2.9 Mg–Se (2.57 Å) bonds per nm², for the two new faces together.", "The slab's two sides differ, so its energy and stress are their means, and any pair of numbers is in the order of the terminations.", "The slab is bare and stoichiometric. A learned potential (PET-OMat) chose its cut and starting positions, from which r²SCAN+rVV10 relaxed it, with its middle held. A reconstruction may have been missed.", "The remaining notes are on the crystal's structure and ground state.", "The gap in r²SCAN+rVV10 is typically 20 to 30% too narrow, by our tests."], "caution": "Some of these results are doubtful; see the notes after them.", "values": {"mean_surface_energy_J_per_m2": 0.78, "ionisation_energy_eV": [5.57, 5.49], "electron_affinity_eV": [3.71, 3.63], "ionisation_energy_hse06_eV": [5.83, 5.79], "electron_affinity_hse06_eV": [3.49, 3.46], "mean_tensile_surface_stress_averaged_over_directions_N_per_m": 0.7, "outer_atoms_move_out_from_slab_middle_A": [{"Cd": -1.16}, {"Mg": -1.19}]}, "structure": {"cell": {"a": 4.15, "c": 20.441}, "sites": [["Mg", "3a", 0, 0, 0], ["Cd", "3a", 0, 0, 0.4907], ["Se", "3a", 0, 0, 0.8745], ["S", "3a", 0, 0, 0.3667]], "relaxed_in": "r²SCAN+rVV10", "starting_structure": "a calculated one from the Alexandria database", "slab": {"atoms": 28, "thickness_A": 20.6, "surface_cell": {"a": 4.15, "b": 8.33, "gamma": 90.0}}}, "ground_state": {"method": "r²SCAN+rVV10", "program": "dft", "energy_above_hull_meV_per_atom": 68, "magnetic_order": "none"}, "notes_on_the_results": {"notes": ["Relaxing forms new Mg–Se bonds of 2.75 Å in place of severed ones.", "It moves Mg atoms by up to 2.3 Å, so the values are of a face that has rearranged, and may no longer end as it was cut.", "The surface energy isn't converged with thickness: a thinner slab gives 0.85 J/m²."]}, "run_times": {"this_property": ["The learned potential PET-OMat, first guess at the structure, which DFT may not use (4 atoms): 8 s on 4 vCPUs (AMD EPYC).", "The learned potential PET-OMat, screening and relaxations of candidate slabs, 5 runs (at most 128 atoms): from 32 s (1 face) to 2.1 min (12 faces) on 16 vCPUs (Intel Xeon), summing to 5.3 min.", "r²SCAN+rVV10 relaxation in a fixed cell, 4 runs (cell with vacuum): from 13 s (28 atoms, 8 k-points, 6 steps) to 60 s (40 atoms, 9 k-points, 5 steps) on 16 vCPUs, summing to 1.9 min.", "r²SCAN+rVV10 single point, 13 runs (cell with vacuum): from 12 s (28 atoms, 9 k-points) to 4.2 min (40 atoms, 64 k-points) on 16 vCPUs, summing to 17 min.", "r²SCAN+rVV10 single point, 10 runs: from 10 s (4 atoms, 117 k-points) to 2.9 min (4 atoms, 2,112 k-points) on 4 vCPUs (Intel Xeon), summing to 8.9 min.", "r²SCAN+rVV10 single point with band energies, 2 runs (cell with vacuum): 22 s (28 atoms, 15 k-points, bands at 26 k-points) and 31 s (40 atoms, 9 k-points, bands at 20 k-points) on 16 vCPUs (AMD EPYC).", "r²SCAN+rVV10 single point with band energies, 2 runs (4 atoms, bands at 1 k-point): 7 s (64 k-points) and 8 s (108 k-points) on 4 vCPUs (Intel Xeon).", "HSE06 single point, 3 runs: from 8 s (4 atoms, 108 k-points) to 49 s (28 atoms, 4 k-points, cell with vacuum) on 16 vCPUs, summing to 79 s.", "Together these used 7.7 vCPU-hours.", "These runs were for 7 cuts of its faces together."]}}